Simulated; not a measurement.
{"formula": "UCoAs2", "space_group": "P4/nmm", "property": "surface energy and work function", "of": {"face": "(1 0 0)", "termination": "UCoAs2, with UCoAs2 at 2.01 Å beneath it as cut"}, "method": {"name": "r²SCAN on a slab", "program": "dft"}, "notes": ["The slab is bare and stoichiometric. A learned potential (PET-OMat) chose its cut and starting positions, from which r²SCAN relaxed it.", "The values leave out spin–orbit coupling.", "The remaining notes are on the crystal's structure and ground state.", "A partly filled 5f shell has several states in r²SCAN, and a calculation can end in one that is up to 0.1 eV per atom above the lowest, with another gap and another ranking of the magnetic orders. In our tests, r²SCAN's volumes for metals with moments on uranium ran from 4% too small to 7% too large.", "DFT can miss strong correlation in the 5f bands of uranium, so the real states at the Fermi level may be quite different.", "r²SCAN can give a metal moments that are too large, or that the real one lacks, and can choose the wrong order."], "caution": "Some of these results are doubtful; see the notes after them.", "structure": {"origin_choice": 2, "cell": {"a": 4.016, "c": 8.989}, "sites": [["U", "2c", 0.25, 0.25, 0.2484], ["Co", "2a", 0.75, 0.25, 0], ["As", "2b", 0.75, 0.25, 0.5], ["As", "2c", 0.25, 0.25, 0.8518]], "relaxed_in": "r²SCAN", "starting_structure": "a measured one from the Crystallography Open Database", "slab": {"atoms": 24, "thickness_A": 12.0, "surface_cell": {"a": 4.02, "b": 8.99, "gamma": 90.0}}}, "values": {"surface_energy_J_per_m2": null, "work_function_eV": null}, "ground_state": {"method": "r²SCAN", "program": "dft", "energy_above_hull_meV_per_atom": 0, "magnetic_order": "ferrimagnetic", "kind_of_order_is_decided_in_this_method": false}, "notes_on_the_results": {"notes": ["More than 3.5 Å below the face, neighbouring atoms move 0.5 Å against each other as the slab relaxes, so it may no longer be a piece of this crystal. So its figures are unreliable, and none is given as a value.", "The cut breaks 16.6 U–As (2.98 to 3.02 Å), 5.5 As–As (2.84 Å), 5.5 Co–As (2.41 Å), 5.5 Co–Co (2.84 Å) and 5.5 U–Co (3.00 Å) bonds per nm², for the two new faces together.", "The remaining notes are on the crystal's structure and ground state.", "The ground state's moments on uranium are the spins alone, without the orbital moments that spin–orbit coupling brings. The real moments on uranium, and their order, may be quite different, and in many such metals they vanish.", "The magnetic order is undecided, since the lowest states are too close to rank with confidence."], "on_the_method": {"known_error": "None applies, since it gives no value."}}, "run_times": {"this_property": ["The learned potential PET-OMat, first guess at the structure, which DFT may not use (8 atoms): 7 s on 4 vCPUs (Intel Xeon).", "The learned potential PET-OMat, screening and relaxations of candidate slabs, 4 runs (at most 96 atoms): from 24 s (1 face) to 3.1 min (12 faces) on 16 vCPUs (AMD EPYC), summing to 5.0 min.", "r²SCAN relaxation in a fixed cell, 3 runs (spin-polarised, cell with vacuum): from 78 s (24 atoms, 45 k-points, 7 steps) to 2.5 min (24 atoms, 36 k-points, 7 steps) on 16 vCPUs, summing to 5.5 min.", "r²SCAN single point, 3 runs (spin-polarised): from 2.5 min (8 atoms, 1,666 k-points) to 6.3 min (24 atoms, 84 k-points, cell with vacuum) on 4 vCPUs (Intel Xeon), summing to 15 min.", "r²SCAN single point, 2 runs (spin-polarised): 65 s (16 atoms, 800 k-points) and 2.4 min (32 atoms, 100 k-points, cell with vacuum) on 16 vCPUs (Intel Xeon).", "r²SCAN single point (24 atoms, 98 k-points, spin-polarised, cell with vacuum): 6 s on one H100 GPU.", "Together these used 4.7 vCPU-hours and 6 s of an H100.", "These runs were for 3 cuts of its faces together."]}}